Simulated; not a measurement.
{"formula": "CeNb2VO8", "space_group": "Cmmm", "property": "magnetic ground state among collinear orders", "method": {"name": "r²SCAN+U (U = 1 eV on Ce and 1 eV on V)", "program": "dft", "known_error": "On oxides and halides with a U in our tests, it told rightly whether a magnet has a net moment or is an antiferromagnet in 158 of 184, missed measured ordered moments by 0.3 μB on average, and gave an order to 10 of 11 that really have none."}, "notes": ["The moments are spins alone, and a site's is that within a sphere whose radius is about 0.4 of its atom's shortest bond.", "The polarisation is averaged over about 0.1 eV.", "The electrons with a U may settle in several states, and this is the lowest that a search found in this cell. The moment on Ce is the spin alone, without the orbital moment, which opposes the spin and is usually larger."], "caution": "Some of these results are doubtful; see the notes after them.", "structure": {"cell": {"a": 6.74, "b": 6.988, "c": 6.382}, "sites": [["Ce", "2a", 0, 0, 0], ["Nb", "4l", 0, 0.5, 0.2617], ["V", "2d", 0, 0, 0.5], ["O", "4i", 0, 0.3276, 0], ["O", "4j", 0, 0.303, 0.5], ["O", "8o", 0.2123, 0, 0.283]], "relaxed_in": "r²SCAN+U (U = 1 eV on Ce and 1 eV on V)", "starting_structure": "a calculated one from the Alexandria database"}, "values": {"magnetic_order": "ferromagnetic", "kind_of_order_is_decided_in_this_method": false, "net_moment_μB_per_formula_unit": 3.0, "magnetisation_T": 0.23, "site_moments_μB": {"Ce": 0.69, "Nb": 0.1, "V": 1.5}, "spin_polarisation_at_fermi_level_percent": 100, "whole_band_gap_of_the_insulating_spin_eV": 2.67, "list_of_orders": [{"order": "parallel spins", "energy_meV_per_magnetic_atom": 0}, {"order": "spins opposed in half of the V–V pairs at 4.85 Å, none at 6.38 Å and none of the Ce–V pairs at 3.19 Å", "energy_meV_per_magnetic_atom": 2.0}, {"order": "Ce opposed to V (spins opposed in none of the V–V pairs at 4.85 Å, none at 6.38 Å and all of the Ce–V pairs at 3.19 Å)", "energy_meV_per_magnetic_atom": 3.8}, {"order": "spins opposed in all of the V–V pairs at 4.85 Å, none at 6.38 Å and none of the Ce–V pairs at 3.19 Å", "energy_meV_per_magnetic_atom": 6.4}]}, "ground_state": {"method": "r²SCAN+U", "program": "dft", "energy_above_hull_meV_per_atom": 148}, "notes_on_the_results": {"notes": ["By their coarse meshes of k-points, the list's energies can be several meV off.", "The magnetic order is undecided, since the lowest states are too close to rank with confidence. One of them has opposed spins and no net moment, and the values are for another.", "This is the lowest state found from 11 collinear starts. The list's distances and energies, per Ce or V atom, are from rougher runs with fewer k-points, on the structure relaxed from parallel spins. With the full k-points, and relaxed only where that promised a gain, the best other state of short period, with Ce opposed to V, lies 3.6 meV per Ce or V atom higher. An order that turns over less often, as with two layers up and two down, or unevenly, as with one spin in four, lies closer to parallel spins, at +2.0 meV per Ce or V atom with the full k-points, but isn't counted as the best other state. The list leaves out further states, from +6.4 up.", "The ground state's Fermi level lies about 0.3 eV above a gap of about 0.7 eV, with 1 electron between them for every 12 atoms. It is a half-metal, with its gap in the minority spin.", "The crystal comes out as a metal with its U, which suits insulators: a U favours moments, and an order of charges or orbitals that would open a gap can be missed."]}}